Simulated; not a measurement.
{"material": "amorphous SiZrO₄ on GaN", "family": "amorphous insulators on GaN and silicon carbide", "design": {"channel": "GaN", "host": "Zr", "guest": "Si", "share": 0.5, "nitrogen": 0}, "what": "band alignment of amorphous SiZrO₄ on GaN(0001)", "method": "The line-up is the mean of 10 stacks in r²SCAN, and the insulator's edges are the median of 6 vibrating cells in dielectric-dependent PBE0. All were quenched with the learned potential PET-MAD. The channel's edges are HSE06's, with spin–orbit coupling. The code is our DFT code, but for the channel's lattice and spin–orbit shift and the permittivity, which are VASP's. The interfaces are abrupt, with no interlayer. A stack has a gap if r²SCAN gives it over 0.3 eV at its one k-point. The others are averaged in, and the barriers are unsound if they are the majority. The optical permittivity is from r²SCAN in VASP.", "check_against_measurements": {"summary": "Barriers for holes were compared with 18 photoemission values from three groups, mostly of simple oxides on GaN. A change of insulator within one group's values was 0.63 eV off, against 1.03 eV for predicting no change, but among the metal oxides alone it was hardly better than predicting no change. Barriers for electrons failed the same check (1.6 eV off, no better than no change), and oxynitrides, the interface's own dipole and the other properties are unchecked.", "properties": {"barrier for holes": {"bar": "missed, with an error in a change of 0.63 eV, where 0.5 was allowed and predicting no change gives 1.03", "least_change_taken_as_resolved": "0.65 eV"}}, "failed": {"barrier for electrons": "an error in a change of 1.63 eV, against a bar of 0.50 and 1.60 for predicting no change"}}, "known_limit": "Against 12 measured cases on GaN and SiC, ten of this method's conduction edges were within about 0.8 eV, as often high as low. MgO's was about 3 eV too low, and that of an oxide of Al and Ti 1.5 eV too high. So a change in the barrier for electrons between insulators was no better than predicting none.", "caveats": ["By our own rule, a cell is partly crystallised if its cations' strongest Bragg peak is over half a perfect crystal's. Glassy ones have 0.15 to 0.4 of it, and some lie between.", "The hybrid's gaps of these glasses can miss those of real films by about 2 eV either way. Silica's is 9.9 eV against a measured 8.9 (Afanas'ev and Stesmans, 2000), and MgO's barriers on GaN are 2.3 eV for holes and 0.1 for electrons, against a measured 1.2 and 2.8 (Supardan and colleagues, 2019)."], "against_photoemission": "This very pair wasn't compared. In the check's SiO₂ on GaN, the barrier for holes is within 0.1 eV of the median of 2 series of measurements (whose values span 1.2 eV). In the check's ZrO₂ on GaN, the insulator's conduction edge over the channel's valence edge is 0.32 eV below one group's measured value, and the barrier for holes is 0.75 eV above one group's measured value. This design may miss by another amount.", "percent_of_stacks_with_a_gap": 100.0, "channel_gap_ev": 3.154, "values": {"electron_barrier_ev": 2.352, "hole_barrier_ev": 1.802, "insulator_gap_ev": 7.308, "density_g_cm3": 3.39, "optical_permittivity": 2.972}, "standard_errors_of_sampling": {"electron_barrier_ev": 0.105, "hole_barrier_ev": 0.105, "insulator_gap_ev": 0.069, "density_g_cm3": 0.049, "optical_permittivity": 0.041}, "partly_crystallised_but_counted_with_the_rest": {"stacks": "0 of 10", "cells_of_the_glass": "0 of 6"}, "definitions": "The barrier for holes is the channel's valence edge less the insulator's, and that for electrons is the insulator's conduction edge less the channel's. By our own rule, the glass's valence edge passes over one filled level for every 20 anions, which in oxides usually puts it 0.2 to 0.7 eV under the highest, and with nitrogen can put it further. Its conduction edge passes over up to as many empty levels that are spread over fewer than ten atoms.", "run_times": ["r²SCAN and HSE06 on the channel's crystal in our DFT code (4 atoms): 11 s on 16 vCPUs (Intel Xeon).", "melt, quench and vibrations of the glass with PET-MAD, 6 runs (108 atoms): 3,154 to 3,234 s each on 4 vCPUs (AMD EPYC).", "r²SCAN relaxation of the glass in our DFT code, 6 runs (108 atoms): 109 to 678 s each on 16 vCPUs (AMD EPYC, Intel Xeon).", "levels of the glass in our DFT code, once with HSE06 and twice with dielectric-dependent PBE0, 6 runs (108 atoms): 219 to 726 s each on 16 vCPUs (AMD EPYC, Intel Xeon).", "melt and quench of the insulator on the channel with PET-MAD, 10 runs (291 atoms): 801 to 1,720 s each on 16 vCPUs (AMD EPYC, Intel Xeon).", "r²SCAN relaxation of the stack in our DFT code, 10 runs (381 atoms): 300 to 501 s each on 16 vCPUs (AMD EPYC, Intel Xeon)."]}